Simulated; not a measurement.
{"formula": "Sr2YCo2GaO7", "space_group": "Ima2", "property": "magnetic ground state among collinear orders", "method": {"name": "r²SCAN+U (U = 2.3 eV on Co)", "program": "dft", "known_error": "On oxides and halides with a U in our tests, it told rightly whether a magnet has a net moment or is an antiferromagnet in 158 of 184, missed measured ordered moments by 0.3 μB on average, and gave an order to 10 of 11 that really have none. Its competing phases and elements may have used any of our builds. Put on one zero, their energies agreed within 0.13 meV per atom in nine of ten, but about one magnetic run in fifty ended in another state."}, "notes": ["The moments are spins alone, and a site's is that within a sphere whose radius is about 0.4 of its atom's shortest bond.", "In our tests on oxides, the gap in r²SCAN with a U missed measured ones by 0.5 eV on average, and was about as often too wide as too narrow."], "caution": "Some of these results are doubtful; see the notes after them.", "structure": {"cell": {"a": 22.26, "b": 5.66, "c": 5.504}, "sites": [["Sr", "8c", 0.1513, 0.0262, 0], ["Y", "4a", 0, 0, 0.0134], ["Co", "8c", 0.0794, 0.5063, 0.0115], ["Ga", "4b", 0.25, 0.5743, 0.9738], ["O", "4b", 0.25, 0.6326, 0.6359], ["O", "8c", 0.0643, 0.2225, 0.2409], ["O", "8c", 0.0668, 0.7205, 0.2929], ["O", "8c", 0.1765, 0.0533, 0.5401]], "relaxed_in": "r²SCAN+U (U = 2.3 eV on Co)", "starting_structure": "a calculated one from the Materials Project"}, "values": {"magnetic_order": "antiferromagnetic", "kind_of_order_is_decided_in_this_method": true, "net_moment_μB_per_formula_unit": 0.0, "site_moments_μB": {"Co": [2.47, -2.47]}, "list_of_orders": [{"order": "the ground state's order (spins opposed in all of the Co–Co pairs at 3.57 Å, all at 3.91 Å, all at 4.00 Å and all at 7.56 Å)", "energy_meV_per_magnetic_atom": -60}, {"order": "spins opposed in all of the Co–Co pairs at 3.57 Å, all at 3.91 Å, all at 4.00 Å and none at 7.56 Å", "energy_meV_per_magnetic_atom": -59}, {"order": "spins opposed in none of the Co–Co pairs at 3.57 Å, all at 3.91 Å, all at 4.00 Å and all at 7.56 Å", "energy_meV_per_magnetic_atom": -58}, {"order": "spins opposed in none of the Co–Co pairs at 3.57 Å, all at 3.91 Å, all at 4.00 Å and none at 7.56 Å", "energy_meV_per_magnetic_atom": -57}, {"order": "parallel spins", "energy_meV_per_magnetic_atom": 0}]}, "ground_state": {"method": "r²SCAN+U", "program": "dft", "energy_above_hull_meV_per_atom": 27}, "notes_on_the_results": {"notes": ["By their coarse meshes of k-points, the list's energies can be several meV off.", "The crystal's relaxation began in space group P1 with 26 atoms in the primitive cell, and ended within 0.03 Å of the higher symmetry of space group Ima2.", "Spins are opposed in all of the Co–Co pairs at 3.53 Å and in all at 3.90 Å. The pairs that O bridges at over 140° are Co–O–Co at 3.90 Å (159°) and 4.00 Å (158°), all opposed.", "This is the lowest state found from 14 collinear starts. The list's distances and energies, per Co, are from rougher runs with fewer k-points, on the structure relaxed from parallel spins. With the two compared states relaxed and with the full k-points, this state lies 62 meV per Co below parallel spins. The list leaves out further states, from −47 up.", "The electrons with a U may settle in several states, and this is the lowest that a search found in this cell."]}}